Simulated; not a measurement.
{"formula": "Nb2CS", "space_group": "P6_3/mmc", "property": "vacancy", "of": {"defect": "C vacancy", "charge": 0}, "method": {"name": "r²SCAN supercell, relaxed in a fixed cell", "program": "dft", "known_error": "In 25 pure metals the vacancy's energy was 0.3 eV from the measured one on average and up to 1.1 eV off; no alloy or metallic compound was checked, and of magnetic compounds only two oxides, whose O vacancies were 0.3 and 0.9 eV too high."}, "notes": ["It is in a supercell of 72 atoms that repeats every 10.0 Å.", "In the compound the chemical potential of C is at most its element's, and wherever it is lower, the vacancy costs less by as much."], "structure": {"cell": {"a": 3.325, "c": 11.542}, "sites": [["Nb", "4f", "1/3", "2/3", 0.5941], ["C", "2a", 0, 0, 0], ["S", "2c", "1/3", "2/3", 0.25]], "relaxed_in": "r²SCAN", "starting_structure": "a calculated one from the Materials Project"}, "values": {"formation_energy_with_its_atom_put_in_its_element_eV": 0.96, "the_same_with_no_atom_moved_eV": 1.28, "element_as": "graphite (space group P6_3/mmc)", "change_of_net_moment_muB": 0.0}, "ground_state": {"method": "r²SCAN", "program": "dft", "energy_above_hull_meV_per_atom": 18, "magnetic_order": "none"}, "notes_on_the_results": {"notes": ["Relaxing moves the nearest atoms: 6 Nb by 0.08 Å inwards.", "A learned potential (PET-OMat) gave DFT its first guess, and found no other low minimum by pushing the atoms around this vacancy."]}, "run_times": {"this_property": ["The learned potential PET-OMat, relaxations of a supercell with a vacancy (71 atoms, 1 defect position): 26 s on 16 vCPUs (Intel Xeon).", "r²SCAN relaxation in a fixed cell, 2 runs (3×3×3 k-mesh, 5 steps): 25 s (71 atoms) and 28 s (72 atoms) on 16 vCPUs (AMD EPYC).", "r²SCAN single point, 4 runs (71 atoms): from 18 s (3×3×3 k-mesh) to 65 s (180 k-points) on 16 vCPUs (AMD EPYC), summing to 2.5 min.", "r²SCAN single point, 2 runs (8 atoms): 8 s (243 k-points) and 19 s (1,620 k-points) on 4 vCPUs (AMD EPYC).", "Together these used 63 vCPU-minutes.", "Its runs, timed or not, include those on the perfect crystal, but not any shared ones behind its element's energy."]}}